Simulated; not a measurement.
{"material": "amorphous Hf₇₃Ti₂₇ oxide", "nominal_atomic_percent": {"Hf": 24.33, "O": 66.67, "Ti": 9.0}, "how_its_cells_were_made": "The learned potential PET-MAD-S 1.6 cooled 6 melts of about 100 atoms (starting temperature 4300 to 4500 K) at 94 to 99 K/ps, with its pressure corrected to DFT's, to 45% of their starting temperature, and then to 300 K in a few ps. VASP, in r²SCAN+rVV10 without spin, then relaxed each glass's atoms and volume at 0 K. Springs kept the hot anions from pairing. So fast a quench leaves more disorder than a real glass has, and the composition may really crystallise or unmix.", "cell": "Number 5 of 6. One cell's values scatter about the glass's.", "atoms_in_the_cell": {"Hf": 24, "O": 66, "Ti": 9}, "structure": {"method": "A learned potential's quench, last relaxed in r²SCAN+rVV10 by our DFT code.", "cubic_cell_side_angstrom": 10.484, "positions_angstrom": {"Hf": [[0.6, 1.58, 7.12], [0.98, 3.67, 9.6], [5.23, 1.49, 1.78], [3.76, 6.04, 8.13], [1.88, 8.51, 6.49], [7.57, 0.19, 9.54], [4.41, 8.72, 10.22], [1.61, 6.65, 0.07], [8.87, 8.67, 7.3], [1.89, 9.74, 1.47], [7.37, 6.1, 6.07], [6.37, 3.31, 9.65], [8.96, 4.87, 0.89], [9.71, 7.31, 3.81], [4.46, 5.18, 1.14], [3.46, 1.34, 9.44], [9.14, 8.55, 0.96], [5.22, 2.99, 6.5], [8.97, 1.77, 1.88], [3.49, 0.74, 4.63], [6.73, 6.7, 9.53], [5.29, 9.46, 6.9], [4.54, 6.62, 4.67], [0.35, 10.36, 4.13]], "O": [[5.89, 4.89, 5.15], [3.85, 0.06, 0.74], [2.92, 8.1, 1.16], [10.01, 3.15, 8.29], [6.69, 4.26, 7.52], [8.8, 4.67, 6.06], [8.98, 0.16, 0.64], [7.89, 6.99, 0.67], [3.23, 1.92, 2.66], [5.98, 2.8, 3.21], [7.02, 0.56, 2.21], [6.45, 9.09, 10.25], [8.76, 3.6, 3.31], [10.47, 5.48, 10.1], [1.65, 0.19, 10.11], [9.57, 10.2, 5.93], [7.69, 6.19, 3.87], [2.27, 10.02, 3.41], [7.77, 4.91, 9.71], [10.44, 9.03, 2.58], [2.03, 2.31, 8.32], [7.79, 7.0, 7.85], [0.71, 8.43, 4.92], [5.16, 5.22, 9.54], [7.91, 8.46, 2.7], [5.18, 7.64, 8.48], [4.89, 0.1, 3.33], [2.54, 5.34, 1.25], [2.8, 7.61, 9.19], [7.11, 2.33, 5.89], [3.79, 4.56, 6.73], [0.57, 8.48, 0.19], [7.85, 2.87, 0.71], [1.01, 3.7, 6.14], [9.8, 0.46, 8.41], [4.25, 10.08, 8.6], [3.12, 6.99, 6.47], [1.51, 1.03, 5.33], [4.86, 0.92, 6.26], [5.48, 8.01, 3.34], [0.07, 5.7, 4.5], [3.6, 9.34, 5.67], [8.93, 8.86, 9.4], [5.16, 5.62, 2.96], [9.89, 6.54, 1.94], [7.59, 2.05, 8.54], [5.78, 7.49, 6.02], [2.24, 5.17, 9.09], [7.21, 9.92, 7.62], [0.58, 1.12, 2.27], [5.93, 1.25, 10.29], [2.88, 5.61, 4.29], [1.64, 10.23, 7.6], [2.37, 2.67, 0.29], [7.01, 5.02, 1.76], [9.48, 2.24, 5.98], [0.3, 8.15, 7.78], [4.95, 3.29, 0.77], [3.75, 2.77, 5.01], [6.85, 9.99, 5.11], [10.39, 3.27, 0.98], [1.21, 3.5, 3.65], [8.98, 0.85, 3.77], [4.74, 2.6, 8.44], [8.7, 7.61, 5.6], [5.34, 7.03, 0.76]], "Ti": [[8.17, 0.87, 5.4], [6.87, 4.25, 3.5], [6.49, 9.68, 3.37], [2.55, 4.14, 5.24], [10.15, 4.02, 4.77], [1.68, 2.63, 2.09], [6.71, 6.89, 2.32], [0.48, 9.69, 9.05], [8.37, 3.24, 7.28]]}}, "density": {"method": "The volume that VASP's r²SCAN+rVV10 gave after the learned potential's quench.", "known_error": "It was 4% from the measured density (root mean square) in 45 oxide glasses and dense films.", "g_per_cm3": 8.32}, "thermal_conductivity": {"method": "Calculated by the harmonic theory of Allen and Feldman, in r²SCAN+rVV10 without spin, by our plane-wave PAW DFT code. That relaxed the cell's atoms again at its volume, to 0.003 eV/Å, and found its force constants by perturbation theory, at 500 eV and Γ. They were interpolated to 4×4×4 wavevectors, with the long-ranged forces of the Born charges. A mode's diffusivity sums its couplings to the others by the heat flux, and we gave that sum's delta function a Gaussian's standard deviation of 1.2 meV, which is four spacings of the lower half of the modes. The modes have Bose–Einstein statistics, and the structure is frozen at every temperature. Anharmonicity, the long free paths of sound waves, any electrons' heat and a film's interfaces are left out.", "known_error": "It usually reads low, and it failed its check on films. For about 55 bulk oxide glasses at room temperature, it gave a median 0.8 of the measured value, and 0.65 to 1.1 for eight in ten. About a quarter of those were measured as diffusivities, which we multiplied by our own heat capacities. For 19 oxide and nitride films the median was 0.8 too, but that range was 0.5 to 1.6, and it predicted the changes between one laboratory's films no better than assuming none. In–Zn and In–Ga–Zn oxides read 0.45 to 0.75, and no oxide of Hf or Zr could be checked. Other temperatures are nearly unchecked, and the cold values can be much lower still, as Si₃N₄'s was at 100 K.", "at_300_k_w_per_m_k": 0.893, "along_x_y_and_z_at_300_k_w_per_m_k": [0.86, 0.903, 0.917], "by_temperature_w_per_m_k": {"100 K": 0.399, "150 K": 0.576, "200 K": 0.716, "250 K": 0.819, "300 K": 0.893, "400 K": 0.987, "500 K": 1.04, "600 K": 1.07}}, "dielectric_response": {"method": "Perturbation theory in r²SCAN+rVV10 by our DFT code, on a shifted 2×2×2 mesh, with the ions' part from the harmonic modes at Γ. One soft mode can dominate that part in a cell.", "known_error": "These weren't themselves checked against measurements. In 356 oxide cells both constants were a median 2% above those of a method in VASP, whose static constant erred by about 25% against measured oxides. That one was 1.6 to 1.8 times too high for five of nine films with much La or Zr, and only 0.4 to 0.6 of the four highest measured constants, those of Nb₂O₅, SrTa₂O₆, LaLuO₃ and a bismuth borate.", "electronic_dielectric_constant": 4.8, "static_dielectric_constant": 21.9, "mean_born_charges_e": {"Hf": 5.17, "O": -2.53, "Ti": 4.75}}, "run_times": ["r²SCAN+rVV10 relaxation, perturbation theory with a field and Allen–Feldman sums in our DFT code (99 atoms): 722 s on 16 vCPUs (AMD EPYC)."]}